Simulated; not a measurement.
{"formula": "Zr4Ni2H9", "space_group": "P-1", "property": "band gap", "method": {"name": "HSE06, without phonons or spin–orbit coupling", "program": "dft", "known_error": "In our tests HSE06 closed several narrow gaps, of up to 0.3 eV, and an optical one of 0.75 eV. A zero can also be false where the real crystal has a lower symmetry."}, "notes": ["The remaining notes are on the crystal's structure and ground state.", "A measured crystal that otherwise matches it is reported with a distortion to a lower symmetry, which the calculated one lacks."], "values": {"band_gap_eV": 0.0}, "structure": {"cell": {"a": 5.576, "b": 5.587, "c": 8.828, "alpha": 81.97, "beta": 97.67, "gamma": 105.13}, "sites": [["Zr", "2i", 0.1654, 0.5043, 0.1605], ["Zr", "2i", 0.2494, 0.0757, 0.9211], ["Zr", "2i", 0.2488, 0.3966, 0.5789], ["Zr", "2i", 0.3214, 0.9838, 0.3338], ["Ni", "2i", 0.1527, 0.8487, 0.6528], ["Ni", "2i", 0.374, 0.6244, 0.8743], ["H", "2i", 0.0013, 0.2484, 0.9988], ["H", "2i", 0.005, 0.2422, 0.7497], ["H", "2i", 0.1202, 0.709, 0.4998], ["H", "2i", 0.1448, 0.249, 0.3556], ["H", "2i", 0.338, 0.2297, 0.1377], ["H", "2i", 0.3458, 0.0664, 0.5589], ["H", "2i", 0.3722, 0.6163, 0.3768], ["H", "2i", 0.3778, 0.8723, 0.1221], ["H", "2i", 0.4197, 0.4012, 0.7978]], "relaxed_in": "r²SCAN", "starting_structure": "a measured one, of the deuterated compound, from the Crystallography Open Database"}, "ground_state": {"method": "r²SCAN", "program": "dft", "energy_above_hull_meV_per_atom": 48, "band_gap_eV": 0.0, "magnetic_order": "none"}, "notes_on_the_results": {"notes": ["The remaining notes are on the crystal's structure and ground state.", "The crystal's relaxation began in space group P-1 with 60 atoms in the primitive cell, and ended within 0.03 Å of a smaller cell in that group."]}, "run_times": {"this_property": ["HSE06 single point with band energies (30 atoms, 60 k-points, bands at 16 k-points): 63 s on 16 vCPUs (AMD EPYC).", "HSE06 single point (30 atoms, 60 k-points): 45 s on 16 vCPUs (AMD EPYC).", "Together these used 29 vCPU-minutes."]}}